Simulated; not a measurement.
{"formula": "La3PtZn3", "space_group": "Imm2", "property": "optical response and colour of a metal", "method": {"name": "r²SCAN", "program": "dft", "known_error": "In our tests on 21 metals, its reflectance near 633 nm missed the measured one by 4 percentage points in the median, but by 19 to 28 in copper, TiN and AuAl₂, and in an earlier test by 38 in VN."}, "notes": ["The spectrum is that of independent particles, without local fields or spin–orbit coupling. The free electrons' damping isn't calculated, but taken as 0.1 eV. The transitions between bands are smeared by 0.1 eV, and their lifetimes, which would smooth peaks and dips, are left out.", "A reflectance is a flat surface's at normal incidence, and the colour is that of its mirror reflection in daylight. They and ε are means over polarisations. The film is free-standing and has that mean ε, and the sunlight is AM1.5G. The sphere is far smaller than the wavelength, and a value for a range is a mean over photon energy.", "r²SCAN misplaces the f levels of La, so the transitions from or to them are unreliable.", "The lowest plasmon is taken as the first energy at which ε₁ rises through zero with an ε₂ under 2, or under 5 if that zero is sharp. The strongest peak of energy loss can lie far higher. Over 8 eV ε₁ often grazes zero, so the plasmon can be many eV wide, and another zero could have counted. Its energy hasn't been tested against measurement."], "structure": {"cell": {"a": 3.923, "b": 4.545, "c": 19.865}, "sites": [["La", "2a", 0, 0, 0], ["La", "2a", 0, 0, 0.3669], ["La", "2b", 0, 0.5, 0.1733], ["Pt", "2b", 0, 0.5, 0.6129], ["Zn", "2a", 0, 0, 0.5423], ["Zn", "2a", 0, 0, 0.8137], ["Zn", "2b", 0, 0.5, 0.7444]], "relaxed_in": "r²SCAN", "starting_structure": "a calculated one from the Alexandria database"}, "values": {"unscreened_plasma_energy_of_free_electrons_eV": 2.75, "least_unscreened_plasma_energy_over_polarisations_eV": 2.16, "polarisation_of_plasmon_and_onset": "along b", "lowest_plasmon_eV": 12.04, "interband_onset_eV": null, "reflectance_percent": {"450 nm": 48, "550 nm": 60, "633 nm": 61, "650 nm": 62}, "permittivity_at_633_nm": {"ε1": -7.5, "ε2": 14}, "interband_ε2": {"0.5 eV": 97, "0.75 eV": 64, "1 eV": 48, "1.25 eV": 32, "1.5 eV": 21, "2 eV": 14, "3 eV": 8.5, "5 eV": 5.8}, "plasmonic_quality_−ε1/ε2_at_633_nm": 0.54, "colour_CIELAB": {"L*": 81, "a*": -1, "b*": 10, "C*": 10}, "sunlight_absorbed_by_an_opaque_piece_percent": 36, "daylight_through_a_10_nm_film_percent": 35, "width_of_hyperbolic_range_eV": 0.0, "absorption_of_a_small_sphere_in_water_um2_per_um3": {"400 to 700 nm": 26, "700 to 1350 nm": 4.8}, "mean_interband_ε2_from_800_to_2500_nm": 48}, "ground_state": {"method": "r²SCAN", "program": "dft", "energy_above_hull_meV_per_atom": 52, "magnetic_order": "none"}, "notes_on_the_results": {"notes": ["The free electrons' plasma energy is 2.75 eV (2.9 along a, 3.1 along b and 2.2 along c). The plasmon is given for light polarised along b, where the crystal conducts best. That polarisation's ε₁ first rises through zero at 3.80 eV, but with an ε₂ of 6.0 that is too damped to count as a plasmon. The lowest zero that is sharp, or has little loss, is the plasmon at 12.04 eV.", "For light polarised along b, the ε₂ of the transitions between bands is already over 1 at 0.3 eV, the lowest energy that is looked at, so no onset is given. A clear window, in which it stays under 1 just above the plasmon, is looked for only where the plasmon lies under 5 eV.", "At 633 nm, depending on the polarisation, it reflects 63% along a, 60% along b and 61% along c, a contrast of 3 points.", "The absorption of a small sphere of it in water has no strong, clear peak between 0.5 and 5 eV, but rises to 78 μm² per μm³ by 5 eV. The sphere's plasmon needs ε₁ near −3.5 and a small ε₂.", "From 3.80 eV to 4.81 eV, ε₁ is negative for one polarisation and positive for another, and that is the widest of several such stretches. But to count as hyperbolic it has to be larger in size than ε₂ in both, and no such range is 0.05 eV wide. Within that stretch it comes nearest at 4.04 eV, where ε is −2.1 + 7.7i along a, 0.47 + 6.3i along b and −0.91 + 6.9i along c."]}, "run_times": {"this_property": ["r²SCAN single point with independent-particle optics (7 atoms, 400 k-points, 136 bands, k·p interpolation between the k-points): 3.0 min on 4 vCPUs (AMD EPYC)."]}}